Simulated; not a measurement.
{"formula": "Hf3MnCo8", "space_group": "R3m", "property": "relaxed structure and formation energy", "method": {"name": "r²SCAN", "program": "dft", "known_error": "On magnetic metals in our tests, it missed measured formation enthalpies by 0.08 eV per atom and volumes by 2% on average. Its competing phases and elements may have used any of our builds. Put on one zero, their energies agreed within 0.13 meV per atom in nine of ten, but about one magnetic run in fifty ended in another state."}, "notes": ["A learned potential took the relaxation's first steps, and DFT finished it. No distortion of lower symmetry was looked for, except any that an order of spins or orbitals brings, so the crystal may be unstable against one.", "The values with spin–orbit coupling rest on a further run, with no atom moved and the spins started along c. All the others leave it out.", "The hull is built from a list of measured and predicted phases of these elements, in the same method. Most of those were relaxed by a learned potential and then loosely by DFT, which in a few left the potential's cell as it was.", "In our tests the cohesive energies of 22 transition metals missed by 0.4 eV per atom on average, and a compound carries its elements' errors in proportion.", "The states at the Fermi level are averaged over about 0.1 eV.", "A label such as Hf1 counts that element's sites, in the structure's order.", "The formation energy is relative to hcp Hf, antiferromagnetic δ-Mn (lower in r²SCAN than its usual form) and ferromagnetic fcc Co (lower in r²SCAN than its usual form).", "Our list of phases has no other structure of this formula, so none was compared.", "r²SCAN puts the magnetic metals Cr, Fe and Co too low in energy beside many of their compounds, so one that has been made can seem unstable, most of all where that element is among its competing phases. In our tests, the formation energies of CoSb, Co₂P, Zr₂Co, HfCo₂, FeGe, FeSi and Cr₃Si lay about 0.1 to 0.2 eV per atom above measured ones, but those of Pt's alloys with Cr or Fe (CrPt₃, FePt, FePt₃ and Fe₃Pt) lay about as far below.", "r²SCAN can give a metal moments that are too large, or that the real one lacks, and can choose the wrong order."], "structure": {"cell": {"a": 4.821, "c": 23.677}, "sites": [["Hf", "3a", 0, 0, 0], ["Hf", "3a", 0, 0, 0.1276], ["Hf", "3a", 0, 0, 0.5095], ["Mn", "3a", 0, 0, 0.6308], ["Co", "3a", 0, 0, 0.3162], ["Co", "3a", 0, 0, 0.8162], ["Co", "9b", 0.1669, 0.8331, 0.3995], ["Co", "9b", 0.1667, 0.8333, 0.9001]], "relaxed_in": "r²SCAN", "before_relaxation": {"source": "a calculated one from the Alexandria database", "space_group": "R3m", "cell": {"a": 4.827, "c": 23.624}, "sites": [["Hf", "3a", 0, 0, 0], ["Hf", "3a", 0, 0, 0.1285], ["Hf", "3a", 0, 0, 0.5117], ["Mn", "3a", 0, 0, 0.6331], ["Co", "3a", 0, 0, 0.3171], ["Co", "3a", 0, 0, 0.8171], ["Co", "9b", 0.1671, 0.8329, 0.4003], ["Co", "9b", 0.1676, 0.8324, 0.901]]}}, "values": {"formation_energy_eV_per_atom": -0.267, "energy_above_hull_meV_per_atom": 12, "cohesive_energy_eV_per_atom": 5.28, "band_gap_eV": 0.0, "states_at_fermi_level_per_eV_per_atom": 0.87, "unenhanced_sommerfeld_coefficient_mJ_per_K2_per_mol_of_atoms": 2.04, "density_g_per_cm3": 11.1, "volume_Å3_per_atom": 13.24, "magnetic_order": "ferromagnetic", "kind_of_order_is_decided_in_this_method": true, "net_moment_μB_per_formula_unit": 13.4, "formation_energy_with_spin_orbit_eV_per_atom": -0.271, "band_gap_with_spin_orbit_eV": 0.0, "states_at_fermi_level_with_spin_orbit_per_eV_per_atom": 0.87, "dimensions_of_bonding": 3, "is_polar": true, "nearest_neighbours_Å": {"Co–Co": 2.4, "Hf–Co": 2.74, "Mn–Co": 2.79}, "neighbours": {"Hf1": "12 Co (3 at 2.74, 3 at 2.81 and 6 at 2.87 Å), 3 Mn at 2.91 Å and 1 Hf at 3.02 Å", "Hf2": "12 Co (6 at 2.82, 3 at 2.83 and 3 at 2.87 Å) and 4 Hf (3 at 3.01 and 1 at 3.02 Å)", "Hf3": "12 Co (6 at 2.77, 3 at 2.85 and 3 at 2.95 Å), 1 Mn at 2.87 Å and 3 Hf at 3.01 Å", "Mn": "12 Co (3 at 2.79, 3 at 2.82 and 6 at 2.85 Å) and 4 Hf (1 at 2.87 and 3 at 2.91 Å)", "Co1": "6 Co (3 at 2.40 and 3 at 2.42 Å), 3 Hf at 2.81 Å and 3 Mn at 2.82 Å [icosahedron]", "Co2": "6 Co (3 at 2.41 and 3 at 2.42 Å) and 6 Hf (3 at 2.83 and 3 at 2.85 Å) [icosahedron]", "Co3": "6 Co (5 at 2.41 and 1 at 2.42 Å), 1 Mn at 2.79 Å and 5 Hf (2 at 2.82, 2 at 2.87 and 1 at 2.95 Å) [icosahedron]", "Co4": "6 Co (1 at 2.40, 4 at 2.41 and 1 at 2.42 Å), 4 Hf (1 at 2.74, 2 at 2.77 and 1 at 2.87 Å) and 2 Mn at 2.85 Å [icosahedron]"}, "lowest_mixture_of_other_formulas": [{"formula": "HfMnCo4", "space_group": "F-43m", "share_of_atoms": 0.5, "formation_energy_eV_per_atom": -0.26, "structure_is_from": "OQMD"}, {"formula": "Hf6Co23", "space_group": "Fm-3m", "share_of_atoms": 0.284, "formation_energy_eV_per_atom": -0.211, "structure_is_from": "the Materials Project"}, {"formula": "HfCo", "space_group": "Pm-3m", "share_of_atoms": 0.216, "formation_energy_eV_per_atom": -0.412, "structure_is_from": "the Materials Project"}], "energy_above_that_mixture_meV_per_atom": 12}, "notes_on_the_results": {"notes": ["The relaxed crystal is itself among the listed phases, one from Alexandria."]}, "run_times": {"relaxation_and_ground_state": ["The learned potential PET-OMat, first guess at the structure, which DFT may not use (12 atoms): 9 s on 4 vCPUs (Intel Xeon).", "r²SCAN single point, 13 runs (spin-polarised): from 22 s (12 atoms, 242 k-points, light settings) to 2.9 min (12 atoms, 784 k-points) on 4 vCPUs, summing to 15 min.", "r²SCAN single point, 4 runs (24 atoms, 121 k-points, spin-polarised, light settings): 16 to 22 s each on 16 vCPUs (AMD EPYC), summing to 75 s.", "r²SCAN single point (24 atoms, 128 k-points, spin-polarised, light settings): 4 s on one H100 GPU.", "r²SCAN relaxation (12 atoms, 256 k-points, spin-polarised, 6 steps): 2.2 min on 4 vCPUs (Intel Xeon 6975P-C).", "r²SCAN relaxation (24 atoms, 128 k-points, spin-polarised, 5 steps): 5 s on one H100 GPU.", "r²SCAN relaxation (24 atoms, 120 k-points, spin-polarised, 11 steps): 2.4 min on 16 vCPUs (AMD EPYC).", "r²SCAN single point, 2 runs (12 atoms, 242 k-points, spin-polarised, light settings): 66 s to 2.4 min each on 4 vCPUs.", "r²SCAN single point, 15 runs (spin-polarised, light settings): from 2.0 min (12 atoms, 242 k-points) to 6.8 min (24 atoms, 121 k-points) on 16 vCPUs, summing to 62 min.", "r²SCAN single point, 4 runs (spin-polarised, light settings): from 22 s to 79 s (both of those: 12 atoms, 242 k-points) on one H100 GPU, summing to 3.1 min.", "r²SCAN single point, with its SCF unconverged, 12 runs (spin-polarised, light settings): from 4.2 min to 15 min (both of those: 12 atoms, 242 k-points) on 4 vCPUs, summing to 90 min.", "r²SCAN single point with band energies (12 atoms, 784 k-points, bands at 154 k-points, spin-polarised): 52 s on 16 vCPUs (AMD EPYC).", "r²SCAN single point with density of states (12 atoms, 108 k-points, 864-point k-mesh for the density of states, spin-polarised): 60 s on 4 vCPUs (Intel Xeon 6975P-C).", "r²SCAN+SOC single point with density of states (12 atoms, 108 k-points, 864-point k-mesh for the density of states): 22 s on one H100 GPU.", "Together these used 25 vCPU-hours and 3.6 min of an H100."]}}